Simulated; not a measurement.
{"material": "amorphous Ta₀.₆Si₀.₄O₂.₃ on monolayer MoTe₂", "family": "amorphous insulators on monolayer channels", "design": {"channel": "MoTe2", "host": "Ta", "guest": "Si", "share": 0.4, "nitrogen": 0}, "what": "one cell of amorphous Ta₀.₆Si₀.₄O₂.₃", "formula": "Ta18O69Si12", "method": "Quenched from the melt with the learned potential PET-MAD, which also gave the vibrations, and relaxed with its cell in r²SCAN (our DFT code). The gap with vibrations is from one snapshot, so its difference from the gap at rest is noisy. A gap is at Γ. It passes over one filled level for every 20 anions, and up to as many empty ones that are spread over fewer than ten atoms. The optical permittivity is from r²SCAN in VASP.", "check_against_measurements": {"summary": "This method failed its check, against 20 barriers for holes by photoemission on MoS₂ and WS₂ of one or more layers. A change of insulator was 1.31 eV off (root mean square), where 0.5 was allowed and predicting no change gives 1.28. The values were 1.0 eV off, and the worst, one each of TiO₂ and ZnO, 2.5 eV. Three changes of channel on silica were 0.95 eV off, against 0.57. Six conduction edges by internal photoemission were from 0.4 eV too low to 1.4 eV too high. These figures are from before hydrogen was tethered to the anions in the melt. The channel's gap, which the barrier for electrons subtracts, is unchecked, as are the density, the permittivity and the bonds.", "properties": {}}, "caveats": ["By our own rule, a cell is partly crystallised if its cations' strongest Bragg peak is over half a perfect crystal's. Glassy ones have 0.15 to 0.4 of it, and some lie between.", "The hybrid's gaps of these glasses can miss those of real films by about 2 eV either way. Silica's is 9.9 eV against a measured 8.9 (Afanas'ev and Stesmans, 2000)."], "quench_ps": 13.8, "partly_crystallised": false, "density_g_cm3": 5.008, "optical_permittivity_zz": 3.096, "gap_ev": {"r2scan": 4.241, "hse06": 5.239, "dielectric_dependent_pbe0": 6.698, "dielectric_dependent_pbe0_with_vibrations": 6.437}, "cations": {"Si": {"anions_around": 4.0, "median_bond_angstrom": 1.622}, "Ta": {"anions_around": 5.5, "median_bond_angstrom": 1.952}}, "largest_force_left_ev_angstrom": 0.041, "structure_from_learned_potential": {"lattice_angstrom": [[11.67, 0.0, 0.0], [0.0, 11.67, 0.0], [0.0, 0.0, 11.67]], "sites_fractional": [["O", 0.6936, 0.6895, 0.177], ["Si", 0.1725, 0.2054, 0.0022], ["Ta", 0.5935, 0.7498, 0.0287], ["Si", 0.1908, 0.3293, 0.4454], ["O", 0.8773, 0.614, 0.8134], ["O", 0.0989, 0.7627, 0.5728], ["O", 0.0599, 0.5684, 0.656], ["Si", 0.7391, 0.0994, 0.2405], ["Si", 0.3598, 0.5653, 0.0414], ["O", 0.4964, 0.3296, 0.7731], ["O", 0.2345, 0.822, 0.2566], ["O", 0.7278, 0.2385, 0.2445], ["Ta", 0.9943, 0.7204, 0.687], ["Ta", 0.4649, 0.286, 0.4637], ["O", 0.7718, 0.3485, 0.6816], ["O", 0.5063, 0.2302, 0.9714], ["O", 0.4028, 0.988, 0.2238], ["O", 0.9351, 0.2242, 0.7598], ["Ta", 0.1878, 0.5751, 0.8112], ["O", 0.2022, 0.1139, 0.1043], ["Ta", 0.2836, 0.9539, 0.3401], ["Si", 0.9301, 0.513, 0.8986], ["O", 0.7919, 0.1967, 0.5051], ["O", 0.6913, 0.7584, 0.6935], ["O", 0.475, 0.5528, 0.694], ["O", 0.8921, 0.8246, 0.782], ["O", 0.2419, 0.1092, 0.3197], ["O", 0.8016, 0.48, 0.2545], ["O", 0.3207, 0.6593, 0.4739], ["Ta", 0.7709, 0.5562, 0.115], ["O", 0.1314, 0.3051, 0.0934], ["O", 0.8563, 0.3984, 0.8837], ["Ta", 0.4187, 0.6792, 0.6054], ["O", 0.2861, 0.5753, 0.1594], ["O", 0.2677, 0.6391, 0.672], ["O", 0.0897, 0.1555, 0.906], ["O", 0.8333, 0.0601, 0.3326], ["Ta", 0.1736, 0.6756, 0.2292], ["O", 0.7147, 0.6379, 0.97], ["O", 0.6424, 0.1747, 0.6717], ["O", 0.3987, 0.3765, 0.5808], ["O", 0.4235, 0.8271, 0.6618], ["Ta", 0.7641, 0.7453, 0.8351], ["O", 0.6199, 0.3356, 0.5094], ["O", 0.6227, 0.0267, 0.2661], ["O", 0.4093, 0.4408, 0.0084], ["Si", 0.7074, 0.2647, 0.5906], ["O", 0.6016, 0.9288, 0.5651], ["O", 0.5251, 0.3141, 0.3117], ["Si", 0.5277, 0.9374, 0.2177], ["O", 0.2879, 0.2538, 0.9399], ["O", 0.6532, 0.4398, 0.1041], ["Ta", 0.5627, 0.1803, 0.8188], ["O", 0.2855, 0.0276, 0.622], ["O", 0.0625, 0.0461, 0.7069], ["O", 0.3927, 0.9261, 0.4506], ["O", 0.5963, 0.5325, 0.3214], ["O", 0.1062, 0.7173, 0.8135], ["O", 0.177, 0.4531, 0.5028], ["Ta", 0.6578, 0.3855, 0.2574], ["O", 0.4659, 0.1364, 0.5064], ["O", 0.2804, 0.6131, 0.9381], ["O", 0.1086, 0.631, 0.3711], ["O", 0.3642, 0.2813, 0.1511], ["O", 0.2915, 0.4461, 0.7717], ["Ta", 0.1665, 0.6156, 0.5249], ["Ta", 0.1389, 0.0718, 0.5635], ["Ta", 0.7644, 0.0238, 0.9563], ["O", 0.318, 0.3133, 0.3831], ["O", 0.9082, 0.5453, 0.0333], ["Si", 0.396, 0.3009, 0.0155], ["O", 0.7661, 0.8617, 0.9654], ["O", 0.9957, 0.1061, 0.4856], ["Si", 0.4151, 0.4241, 0.712], ["O", 0.468, 0.655, 0.0572], ["Si", 0.8636, 0.0849, 0.4667], ["O", 0.9024, 0.0397, 0.8764], ["Si", 0.0009, 0.1137, 0.8103], ["O", 0.0641, 0.4907, 0.8773], ["O", 0.4649, 0.0746, 0.7446], ["Ta", 0.6082, 0.6916, 0.3473], ["O", 0.522, 0.8087, 0.2807], ["O", 0.1607, 0.9557, 0.4514], ["O", 0.5678, 0.8985, 0.0901], ["O", 0.6218, 0.0358, 0.8938], ["O", 0.5868, 0.7786, 0.8779], ["O", 0.8287, 0.9708, 0.5414], ["Ta", 0.445, 0.9874, 0.6039], ["O", 0.1798, 0.2281, 0.5408], ["O", 0.7346, 0.2126, 0.8723], ["O", 0.8716, 0.7366, 0.5781], ["Ta", 0.2231, 0.2371, 0.2198], ["Ta", 0.7399, 0.8381, 0.5536], ["Si", 0.8228, 0.2948, 0.7999], ["O", 0.7791, 0.0703, 0.1092], ["O", 0.1174, 0.3115, 0.3283], ["O", 0.0608, 0.6957, 0.1354], ["O", 0.5457, 0.6853, 0.4952], ["O", 0.7341, 0.7736, 0.4021]]}, "structure_after_r2scan": {"lattice_angstrom": [[12.024, 0.499, 0.077], [0.499, 11.248, 0.082], [0.077, 0.082, 11.541]], "sites_fractional": [["O", 0.6748, 0.6853, 0.1842], ["Si", 0.1808, 0.2075, 0.9931], ["Ta", 0.5761, 0.7426, 0.0438], ["Si", 0.1865, 0.3386, 0.4414], ["O", 0.8789, 0.6258, 0.8328], ["O", 0.0659, 0.7795, 0.5733], ["O", 0.067, 0.5711, 0.6604], ["Si", 0.748, 0.0821, 0.2384], ["Si", 0.3504, 0.5659, 0.0376], ["O", 0.4957, 0.3413, 0.7818], ["O", 0.2557, 0.83, 0.2469], ["O", 0.7288, 0.2243, 0.2593], ["Ta", 0.9736, 0.7242, 0.6886], ["Ta", 0.465, 0.2895, 0.4514], ["O", 0.7739, 0.3482, 0.6622], ["O", 0.5106, 0.2165, 0.9716], ["O", 0.4125, 0.0223, 0.2427], ["O", 0.9414, 0.2174, 0.7432], ["Ta", 0.1735, 0.5793, 0.8104], ["O", 0.2083, 0.1081, 0.0962], ["Ta", 0.2983, 0.951, 0.3448], ["Si", 0.9306, 0.507, 0.9072], ["O", 0.8043, 0.1747, 0.503], ["O", 0.6781, 0.7179, 0.702], ["O", 0.4566, 0.5681, 0.7054], ["O", 0.8395, 0.8378, 0.7381], ["O", 0.2157, 0.1015, 0.3252], ["O", 0.7952, 0.4772, 0.2811], ["O", 0.305, 0.684, 0.4773], ["Ta", 0.7664, 0.5416, 0.1329], ["O", 0.1359, 0.311, 0.0862], ["O", 0.8618, 0.4001, 0.8649], ["Ta", 0.3978, 0.6989, 0.614], ["O", 0.2803, 0.5743, 0.1588], ["O", 0.2499, 0.6647, 0.6771], ["O", 0.0994, 0.1696, 0.8952], ["O", 0.8471, 0.0332, 0.323], ["Ta", 0.1748, 0.6938, 0.2254], ["O", 0.7056, 0.6329, 0.9815], ["O", 0.6381, 0.1888, 0.6584], ["O", 0.4213, 0.3898, 0.5752], ["O", 0.4123, 0.8453, 0.6797], ["Ta", 0.7428, 0.7417, 0.8443], ["O", 0.6404, 0.3332, 0.4723], ["O", 0.6359, 0.0152, 0.2662], ["O", 0.4072, 0.4357, 0.0076], ["Si", 0.7158, 0.2607, 0.5739], ["O", 0.608, 0.9208, 0.588], ["O", 0.5156, 0.324, 0.2982], ["Si", 0.53, 0.9495, 0.2219], ["O", 0.2956, 0.2504, 0.9355], ["O", 0.6629, 0.4293, 0.1255], ["Ta", 0.57, 0.181, 0.813], ["O", 0.2985, 0.066, 0.6054], ["O", 0.087, 0.0376, 0.7074], ["O", 0.4099, 0.9234, 0.4582], ["O", 0.5841, 0.5345, 0.3349], ["O", 0.0786, 0.7245, 0.8185], ["O", 0.1891, 0.4683, 0.4954], ["Ta", 0.6611, 0.3778, 0.2929], ["O", 0.4899, 0.1351, 0.4961], ["O", 0.2687, 0.6144, 0.9341], ["O", 0.1069, 0.6579, 0.3692], ["O", 0.3604, 0.2698, 0.1505], ["O", 0.2841, 0.4483, 0.7579], ["Ta", 0.161, 0.6359, 0.5249], ["Ta", 0.1457, 0.0723, 0.5575], ["Ta", 0.7854, 0.027, 0.9439], ["O", 0.3153, 0.2925, 0.3961], ["O", 0.9006, 0.5204, 0.045], ["Si", 0.3977, 0.2917, 0.0142], ["O", 0.7887, 0.8607, 0.956], ["O", 0.0032, 0.0686, 0.4795], ["Si", 0.4121, 0.4332, 0.7115], ["O", 0.4508, 0.6565, 0.0514], ["Si", 0.8747, 0.054, 0.4596], ["O", 0.9313, 0.035, 0.8804], ["Si", 0.0174, 0.1121, 0.8073], ["O", 0.0632, 0.4879, 0.8846], ["O", 0.4704, 0.086, 0.7459], ["Ta", 0.5977, 0.6948, 0.3643], ["O", 0.514, 0.8174, 0.2836], ["O", 0.1937, 0.9343, 0.4692], ["O", 0.5565, 0.9044, 0.0904], ["O", 0.6473, 0.0313, 0.875], ["O", 0.5867, 0.7925, 0.8926], ["O", 0.8337, 0.9406, 0.5307], ["Ta", 0.4531, 0.9951, 0.6036], ["O", 0.1438, 0.2415, 0.5319], ["O", 0.7473, 0.2119, 0.8583], ["O", 0.8653, 0.6832, 0.581], ["Ta", 0.222, 0.2323, 0.2136], ["Ta", 0.7457, 0.8165, 0.579], ["Si", 0.8286, 0.2953, 0.783], ["O", 0.7808, 0.0661, 0.1013], ["O", 0.1272, 0.3362, 0.316], ["O", 0.0695, 0.7295, 0.128], ["O", 0.521, 0.6906, 0.5043], ["O", 0.7222, 0.7551, 0.4239]]}, "run_times": ["r²SCAN and HSE06 on the channel in our DFT code, 2 runs (3 to 12 atoms): 17 to 235 s each on 16 vCPUs (AMD EPYC, Intel Xeon).", "melt, quench and vibrations of the glass with PET-MAD, 6 runs (99 atoms): 1,942 to 2,043 s each on 4 vCPUs (AMD EPYC).", "r²SCAN relaxation of the glass in our DFT code, 6 runs (99 atoms): 217 to 488 s each on 16 vCPUs (AMD EPYC, Intel Xeon).", "levels of the glass in our DFT code, once with HSE06 and twice with dielectric-dependent PBE0, 6 runs (99 atoms): 219 to 528 s each on 16 vCPUs (AMD EPYC, Intel Xeon).", "melt and quench of the film with PET-MAD, 16 runs (154 atoms): 1,973 to 4,379 s each on 4 vCPUs (AMD EPYC).", "relaxation of the sheet on the film with PET-MAD and D3, 16 runs (190 atoms): 399 to 1,083 s each on 4 vCPUs (AMD EPYC).", "r²SCAN+rVV10 relaxation of the stack in our DFT code, 16 runs (190 atoms): 108 to 1,097 s each on 16 vCPUs (AMD EPYC, Intel Xeon)."]}